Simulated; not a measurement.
{"formula": "Cs2AgPdBr5", "space_group": "P4/mmm", "property": "band gap", "method": {"name": "HSE06, without phonons or spin–orbit coupling, but for the values that name the coupling", "program": "dft", "known_error": "In our tests on nine compounds of Pd, Pt or Ir without moments, none an oxide, fluoride or chloride, HSE06 missed the measured gap by 0.3 eV on average, either way."}, "values": {"band_gap_eV": 1.05, "gap_type": "indirect", "valence_top_at": "R", "conduction_bottom_at": "M", "least_direct_gap_eV": 1.92, "least_direct_gap_at": "R", "band_gap_with_spin_orbit_eV": 1.04}, "structure": {"cell": {"a": 7.624, "c": 5.177}, "sites": [["Cs", "2e", 0, 0.5, 0.5], ["Ag", "1a", 0, 0, 0], ["Pd", "1c", 0.5, 0.5, 0], ["Br", "1b", 0, 0, 0.5], ["Br", "4j", 0.2717, 0.2717, 0]], "relaxed_in": "r²SCAN+rVV10", "starting_structure": "a calculated one from the Open Quantum Materials Database"}, "ground_state": {"method": "r²SCAN+rVV10", "program": "dft", "energy_above_hull_meV_per_atom": 8, "band_gap_eV": 0.37, "magnetic_order": "none"}, "notes_on_the_results": {"notes": ["The gap with spin–orbit coupling is HSE06's, less the 0.01 eV that the coupling takes from the gap in r²SCAN on this structure."]}, "run_times": {"this_property": ["HSE06 single point with band energies (9 atoms, 54 k-points, bands at 4 k-points): 11 s on 16 vCPUs (AMD EPYC).", "r²SCAN single point, 2 runs (9 atoms): 9 s (45 k-points) and 16 s (175 k-points) on 4 vCPUs (Intel Xeon).", "r²SCAN single point with band energies, 2 runs (9 atoms, 72 k-points): 10 s (bands at 67 k-points) and 18 s (bands at 24 k-points) on 4 vCPUs.", "r²SCAN+SOC single point with band energies (9 atoms, 48 k-points, with a search for the band edges over many further k-points): 10 s on 16 vCPUs (Intel Xeon).", "Together these used 9.1 vCPU-minutes.", "Of these, the runs added for a study of the band edges with spin–orbit coupling (methods run: r²SCAN, r²SCAN+SOC) used 6.2 vCPU-minutes.", "A calculation may also rest on runs that weren't added for it."]}}